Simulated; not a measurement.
{"formula": "Cs2Cu2HfSe4", "space_group": "C222", "property": "electric field gradients and quadrupole couplings", "method": {"name": "r²SCAN+rVV10", "program": "dft", "known_error": "In our tests on 74 crystals, 83 quadrupole couplings of various elements lay typically 10% from the measured ones, and within 25% four times in five, though small ones can be far off."}, "notes": ["The gradients are for atoms at rest. Vzz is the tensor's principal value of largest size. A coupling is the size of eQVzz/h, for the isotope's tabulated quadrupole moment Q (Stone, IAEA, INDC(NDS)-0833, 2021). A site's number counts its element's sites in the structure's order.", "Spin–orbit coupling is left out, which can move the gradients at and beside Hf. In our tests it moved some heavy elements' by next to nothing, and Bi's in Bi₂Se₃ by over half.", "The remaining notes are on the crystal's structure and ground state.", "r²SCAN+rVV10 puts Cu's and Ag's filled d levels too high, so such a compound's gap is typically 0.6 to 1.1 eV too narrow, and can close."], "values": {"sites": {"Cs": {"Vzz_1e21_V_per_m2": -5.48, "asymmetry": 0.03, "isotope": "133Cs", "quadrupole_coupling_size_MHz": 0.455, "highest_NQR_line_MHz": 0.097}, "Cu1": {"Vzz_1e21_V_per_m2": 1.39, "asymmetry": 0.02, "Vzz_axis": "along b", "isotope": "63Cu", "quadrupole_coupling_size_MHz": 7.41, "highest_NQR_line_MHz": 3.7}, "Cu2": {"Vzz_1e21_V_per_m2": 1.41, "asymmetry": 0.03, "Vzz_axis": "along b", "isotope": "63Cu", "quadrupole_coupling_size_MHz": 7.48, "highest_NQR_line_MHz": 3.74}, "Hf": {"Vzz_1e21_V_per_m2": 9.33, "asymmetry": 0.05, "isotope": "177Hf", "quadrupole_coupling_size_MHz": 760, "highest_NQR_line_MHz": 163}, "Se": {"Vzz_1e21_V_per_m2": 11.9, "asymmetry": 0.68}}}, "structure": {"cell": {"a": 5.9, "b": 14.4, "c": 5.904}, "sites": [["Cs", "4k", 0.25, 0.25, 0.2585], ["Cu", "2a", 0, 0, 0], ["Cu", "2c", 0.5, 0, 0.5], ["Hf", "2b", 0, 0.5, 0], ["Se", "8l", 0.2515, 0.4046, 0.7496]], "relaxed_in": "r²SCAN+rVV10", "starting_structure": "a calculated one, made by putting other elements into a structure from the Materials Project or the Crystallography Open Database and relaxing it with the learned potential PET-OMat"}, "ground_state": {"method": "r²SCAN+rVV10", "program": "dft", "energy_above_hull_meV_per_atom": 5, "magnetic_order": "none"}, "notes_on_the_results": {"notes": ["By Löwdin's projections, Cu1's d orbitals hold 9.79 electrons, and dxy + dx²−y² − (dxz + dyz)/2 − dz² is −0.01, with z along the axis of Vzz; Cu2's d orbitals hold 9.79 electrons, and dxy + dx²−y² − (dxz + dyz)/2 − dz² is −0.01, with z along the axis of Vzz. These counts move charge from anions to cations, so they compare only between sites with like neighbours, and to about 0.03 electron. A positive imbalance makes Vzz more positive, but uneven p orbitals, which aren't counted, often outweigh it."]}, "run_times": {"this_property": ["r²SCAN+rVV10 single point with electric field gradients (9 atoms, 160 k-points): 59 s on 4 vCPUs (Intel Xeon).", "r²SCAN+rVV10 single point (9 atoms, 160 k-points): 65 s on 4 vCPUs (Intel Xeon).", "Together these used 8.3 vCPU-minutes."]}}